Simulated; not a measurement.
{"title": "Diffusion of Y through hexagonal NbN, by Nb vacancies", "series": ["Guests in hexagonal NbN, on the Nb site", "Y in conducting nitrides, on a metal's site"], "method": "Plane-wave PAW DFT in our DFT code, in a neutral periodic cell of the ideal crystal, of fixed size, at 0 K, with no zero-point energy or spin–orbit coupling. The learned potential PET-OMat-S 1.0 proposed starting structures, and gives none of the values. r²SCAN relaxed them with quicker settings: a 2×2×2 k-mesh, a smearing of 0.2 eV, coarser grids, larger cores for a host's late metals, and plane waves that fade out around 390 eV. r²SCAN's energies are single points at those structures, on a 6×6×6 mesh (interpolated from a coarser one) with that cutoff at 510 eV and a search for lower electronic and magnetic states, and are extrapolated from a smearing of 0.1 eV to none. PBEsol, RPBE and optB86b-vdW gave single points on the coarse mesh, with spin only where r²SCAN has moments and with those structures stretched to each one's own lattice, and take r²SCAN's correction for the mesh.", "search": "The potential found 10 forms and tried 37 paths between them. r²SCAN then made 7 relaxations, screened the saddles that could matter by single points, and made 4 climbing-image elastic bands, from bent starts. No saddle's vibrations were calculated. The search allows one vacancy, within 5.2 Å of the guest, and at most one host atom on a wrong site, so it leaves out clusters of vacancies. This is diffusion through the perfect lattice, while in a real film grain boundaries are often much faster.", "definitions": "The migration barrier is the highest saddle of the lowest path found on which the guest can travel without end, over the defect's lowest form. The pair has to travel as a whole, so the vacancy must also get round the guest, or leave it and come back. A binding energy is positive where the two attract. The activation energies are the highest saddle over the lone guest on its site, with and without the cost of making the vacancy, and hold at low temperature while few guests are paired. But where a vacancy costs less than the binding energy, most guests on these sites are paired in equilibrium, so the one with equilibrium vacancies counts from the pair, and equals the migration barrier. Clusters aren't allowed for. A guest that prefers another sort of site has to pay that difference too. A removed host atom goes to a reservoir at either of two limits. Each is where the host meets that pure element (body-centred cubic Nb; N₂ gas) or, if that comes first, where the other element's vacancies cost nothing. Each method has its own limits, which are named as in r²SCAN. These are outer bounds, which ignore antisites, the host's other compounds and any that the guest would form. A relaxation volume is by how much the defect would swell the crystal at a fixed shape (which the bulk modulus also assumes), and directions are on the conventional cell's three axes.", "known_errors": "Against measurements, the main method's activation energies with equilibrium vacancies, taken at a pure element's chemical potential or midway between the two and not at these records' narrower limits, were 51% off on average (2.25 eV, and at worst 101% too high, for Mo in MoSi₂) for 10 cases in TiC, ZrC, NbC, NiAl, MoSi₂, TiSi₂, CoSi₂ and TiN, and 9 were too high. That misses our mark for the values. The other functionals erred alike. The cell's size and the search's limits explain a part. The rest, which wasn't tested, is probably that real samples are off stoichiometry, and diffuse by clusters of defects or along boundaries. So diffusion in a real film may be many decades faster. The barrier wasn't checked apart from the other terms. In tests, a final mesh 1.6 times as dense moved 9 barriers by 0.01 eV on average (0.4% of their size, and 0.03 eV at most), and 21 vacancies' formation energies by 0.03 eV on average (1.4% of their size, and 0.13 eV at most). Cells of twice the size moved 14 barriers by 0.09 eV on average (3.0% of their size, and 0.39 eV at most), and 12 vacancies' formation energies by 0.07 eV on average (2.3% of their size, and 0.29 eV at most). VASP in our DFT code's place moved 7 barriers by 0.01 eV on average (0.3% of their size, and 0.02 eV at most), and 4 vacancies' formation energies by 0.01 eV on average (0.3% of their size, and 0.02 eV at most). The search can miss a lower path or form. Of 53 routes that a test searched again, twice as hard and with other potentials, 4 ended with a saddle or a resting form over 0.1 eV lower, and 2 with one that much higher, by up to 23% of the barrier. Binding energies are less sure in proportion. The denser mesh moved 7 of them by 0.03 eV on average (9% of their size, and 0.06 eV at most), and the larger cells moved 10 by 0.04 eV (10%, and 0.14 eV at most).", "host": {"name": "hexagonal NbN", "structure": "WC type", "space_group": "P-6m2 (187)", "r²SCAN lattice constants, Å": [2.953, 2.953, 2.876], "r²SCAN bulk modulus, GPa": 332, "supercell": "128 sites, at least 11.5 Å from their images", "formation energy, eV per atom": {"r²SCAN": -1.33, "PBEsol": -1.33, "RPBE": -0.95, "optB86b-vdW": -1.34}, "r²SCAN mean Bader charges, e": {"Nb": 1.59, "N": -1.59}, "r²SCAN chemical potentials, in eV from the pure elements'": {"Nb-rich": {"Nb": 0.0, "N": -2.66}, "N-rich": {"Nb": -2.66, "N": 0.0}}}, "values": {"migration barrier, eV": {"r²SCAN": 3.09, "PBEsol": 3.17, "RPBE": 2.94, "optB86b-vdW": 3.08}, "vacancy's formation energy, eV": {"against pure Nb": {"r²SCAN": 3.69, "PBEsol": 3.69, "RPBE": 3.07, "optB86b-vdW": 3.71}, "Nb-rich": {"r²SCAN": 3.69, "PBEsol": 3.69, "RPBE": 3.07, "optB86b-vdW": 3.71}, "N-rich": {"r²SCAN": 1.03, "PBEsol": 1.03, "RPBE": 1.17, "optB86b-vdW": 1.04}}, "activation energy with equilibrium vacancies, eV": {"Nb-rich": {"r²SCAN": 5.97, "PBEsol": 6.13, "RPBE": 5.29, "optB86b-vdW": 6.09}, "N-rich": {"r²SCAN": 3.31, "PBEsol": 3.47, "RPBE": 3.38, "optB86b-vdW": 3.42}}, "binding energy of the lowest pair, eV": {"r²SCAN": 0.82, "PBEsol": 0.73, "RPBE": 0.73, "optB86b-vdW": 0.7}, "activation energy at a fixed concentration of vacancies, eV": {"r²SCAN": 2.28, "PBEsol": 2.44, "RPBE": 2.21, "optB86b-vdW": 2.38}, "r²SCAN binding energy of a pair 5.11 Å apart, partly with the quicker settings, eV": 0.17, "the path's highest hop that moves the guest": {"in which": "the guest moves 2.71 Å", "its top over the lowest pair, eV": {"r²SCAN": 1.56, "PBEsol": 1.67, "RPBE": 1.54, "optB86b-vdW": 1.62}}, "directions": "That barrier is for travel within the (0 0 1) plane or any equivalent. A vacancy that goes further than 5.2 Å from the guest wasn't tried, and might open more directions at that barrier.", "migration barrier in all three dimensions (an upper bound), eV": {"r²SCAN": 3.4, "PBEsol": 3.4, "RPBE": 3.18, "optB86b-vdW": 3.32}, "agreement": "r²SCAN, PBEsol, RPBE and optB86b-vdW put the migration barrier from 2.94 to 3.17 eV, a spread of 7% of r²SCAN's value."}, "rates": {"about": "Each is log₁₀ of a rate in s⁻¹, as ν exp(−E/kT) with that functional's energy. ν is 4.5 THz, the frequency in a sine-shaped well of the limiting hop's r²SCAN height, length and mass. That leaves out the entropy and the number of equivalent hops, which can add two or more decades, and an error of 0.1 eV is 0.75 decades at 400 °C.", "one pair's passages over the highest saddle": {"100 °C": {"r²SCAN": -29.1, "PBEsol": -30.2, "RPBE": -27.1, "optB86b-vdW": -28.9}, "400 °C": {"r²SCAN": -10.5, "PBEsol": -11.1, "RPBE": -9.4, "optB86b-vdW": -10.4}, "800 °C": {"r²SCAN": -1.9, "PBEsol": -2.2, "RPBE": -1.2, "optB86b-vdW": -1.8}}}, "the lowest form, in r²SCAN": {"form": "The guest is on a site of Nb, 0.12 Å from its centre. Empty site: Nb (2.8 Å from the guest).", "guest's nearest atoms' distances, Å": {"N": [2.27, 2.27, 2.33, 2.33, 2.37, 2.37], "Nb": [2.89, 2.9, 2.9]}, "guest's Bader charge, e": 1.74, "guest's Bader volume, Å³": 11.8, "guest's moment, μB": 0.0, "relaxation volume, Å³": 0.9, "atoms around the guest (x y z from it, Å)": "N 1.33 -0.96 1.57; N 1.33 -0.96 -1.57; N -0.11 1.78 1.50; N -0.11 1.78 -1.50; N -1.63 -0.87 1.49; N -1.63 -0.87 -1.49; Nb 1.36 -2.55 0.00; Nb -0.12 -0.01 2.89; Nb -0.12 -0.01 -2.89; Nb 1.39 2.62 0.00; Nb -1.60 -2.57 0.00; Nb -1.60 2.59 0.00; Nb -3.09 0.00 0.00"}, "the highest saddle, in r²SCAN": {"on a hop in which": "an atom of Nb moves 2.84 Å", "that atom's nearest atoms' distances, Å": {"N": [1.99, 1.99, 2.38, 2.38, 2.53, 2.53], "Nb": [2.48]}, "guest's nearest atoms' distances, Å": {"N": [2.27, 2.27, 2.34, 2.34, 2.38, 2.38], "Nb": [2.9, 2.9, 2.91]}, "guest's Bader charge, e": 1.74, "guest's Bader volume, Å³": 11.7, "guest's moment, μB": 0.0, "relaxation volume, Å³": 3.4, "atoms around the guest (x y z from it, Å)": "N -0.18 1.63 -1.58; N -0.18 1.63 1.58; N 1.48 -1.01 -1.49; N 1.48 -1.01 1.49; N -1.58 -0.96 -1.49; N -1.58 -0.96 1.49; Nb -0.08 -0.11 -2.90; Nb -0.08 -0.11 2.90; Nb -1.55 2.47 0.00; Nb 2.96 -0.15 0.00; Nb -1.53 -2.63 0.00; Nb -3.04 -0.08 0.00; Nb 1.43 -2.70 0.00"}, "path": {"about": "Energies here are r²SCAN's with the quicker settings, over form A, which is the lowest with the final ones. These hops can be repeated without end, and each round advances the guest by 2.56 Å along [1 -1 0] on average.", "forms": {"A": {"energy, eV": 0.0, "form": "The guest is on a site of Nb, 0.12 Å from its centre. Empty site: Nb (2.8 Å from the guest)."}, "B": {"energy, eV": 0.64, "form": "The guest is on a site of Nb, 0.01 Å from its centre. Empty site: Nb (5.1 Å from the guest)."}}, "hops": [{"from": "A", "to": "B", "in which": "an atom of Nb moves 2.84 Å", "top, eV": 3.08}, {"from": "B", "to": "A", "in which": "an atom of Nb moves 2.84 Å", "top, eV": 3.08}, {"from": "A", "to": "A", "in which": "an atom of Nb moves 2.94 Å", "top, eV": 2.7}, {"from": "A", "to": "A", "in which": "the guest moves 2.71 Å", "top, eV": 1.59}]}, "run_times": ["r²SCAN relaxation of the perfect supercell, in our DFT code (128 atoms): 78 s on 16 vCPUs (AMD EPYC).", "r²SCAN single points at the full cutoff, on the fine mesh with a search for lower electronic states, and on the coarse mesh, in our DFT code, 2 runs (127 to 128 atoms): 542 to 914 s each on 16 vCPUs (AMD EPYC).", "single points in PBEsol, RPBE, optB86b-vdW, in our DFT code, 2 runs (127 to 128 atoms): 111 to 141 s each on 8 vCPUs (AMD EPYC).", "relaxations of a reference crystal or molecule in each functional, in our DFT code, 8 runs (1 to 2 atoms): 7 to 19 s each on 8 vCPUs (AMD EPYC).", "a search for forms and paths with the learned potential PET-OMat-S 1.0, which only proposes structures (127 atoms): 529 s on 8 vCPUs (AMD EPYC).", "a stretch of the search for the lowest path, which is many r²SCAN relaxations and elastic bands, in our DFT code (127 atoms): 97 s on one H100.", "r²SCAN single points at the full cutoff, on the fine mesh with a search for lower electronic states, and on the coarse mesh, in our DFT code, 6 runs (127 to 128 atoms): 42 to 85 s each on one H100.", "single points in PBEsol, RPBE, optB86b-vdW, in our DFT code, 2 runs (127 to 128 atoms): 32 to 47 s each on one H100.", "a search for single sites' forms with the learned potential PET-OMat-S 1.0, which only proposes structures, 2 runs (127 to 128 atoms): 58 to 329 s each on 4 vCPUs (AMD EPYC).", "r²SCAN relaxations of one site, in our DFT code, 2 runs (127 to 128 atoms): 100 to 106 s each on 8 vCPUs (AMD EPYC, AMD EPYC 9755)."]}